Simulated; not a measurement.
{"formula": "CoSeI", "space_group": "Pmmn", "property": "a calculation that gave no result", "of": {"calculation": "magnetocrystalline anisotropy", "settings": {"functional": "r2SCAN", "self-consistent": false}}, "method": {"name": "magnetocrystalline anisotropy, for the crystal as relaxed in r²SCAN+rVV10", "program": "dft"}, "notes": ["The remaining notes are on the crystal's structure and ground state.", "Without a U, r²SCAN+rVV10 can turn an insulating oxide or halide with moments into a metal."], "caution": "The crystal's structure or ground state is in some doubt; see the notes after the results.", "structure": {"origin_choice": 2, "cell": {"a": 3.63, "b": 4.676, "c": 8.461}, "sites": [["Co", "2a", 0.25, 0.25, 0.1229], ["Se", "2b", 0.25, 0.75, 0.0584], ["I", "2b", 0.25, 0.75, 0.6623]], "relaxed_in": "r²SCAN+rVV10", "starting_structure": "a calculated one, made by putting other elements into a structure from the Materials Project or the Crystallography Open Database and relaxing it with the learned potential PET-OMat"}, "ground_state": {"method": "r²SCAN+rVV10", "program": "dft", "energy_above_hull_meV_per_atom": 70, "magnetic_order": "ferromagnetic", "kind_of_order_is_decided_in_this_method": false}, "notes_on_the_results": {"notes": ["The anisotropy is not settled, since the spins' response to spin–orbit coupling could not be solved.", "The remaining notes are on the crystal's structure and ground state.", "The magnetic order is undecided, since the lowest states are too close to rank with confidence. DFT often gives a metal weak moments that the real one lacks, so this one's may not be real."]}, "run_times": {"this_calculation": ["r²SCAN single point with force-theorem magnetic anisotropy, stopped by an error (6 atoms, 320 k-points, spin-polarised): 19 s on 16 vCPUs (AMD EPYC)."]}}